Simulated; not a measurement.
{"formula": "Co(IO3)2", "space_group": "P2_1", "property": "piezoelectric response", "method": {"name": "r²SCAN, from the Berry phases and stresses of strained cells, the Born charges and the vibrations at Γ, at 0 K, with those charges from Berry phases, and with the electronic permittivity in HSE06, in its magnetic order", "program": "dft", "known_error": "In our tests of r²SCAN on three crystals like wurtzite, d₃₃ was 2 to 20% from the measured one, and a soft crystal's coefficients, or those whose electrons' and atoms' parts largely cancel, can be much further off; none of those tests was on a magnet."}, "notes": ["Perturbation theory here doesn't take r²SCAN with spin, so the electronic permittivity, on which k² and g rest in part, is HSE06's. In our tests HSE06's electronic permittivity was 5% below the measured one in MnO, and 7 to 25% below PBEsol+U's in four oxides.", "The coefficients are the independent ones of one domain, in Voigt's notation, with x along a and y in the plane of a and b. e is for a held strain, and d for a free crystal. Both change sign in the inverted crystal.", "The values leave out spin–orbit coupling.", "The remaining notes are on the crystal's structure and ground state.", "r²SCAN can choose the wrong magnetic order, or give one to a crystal that really has none."], "caution": "The crystal's structure or ground state is in some doubt; see the notes after the results.", "values": {"largest_longitudinal_e_C_per_m2": 1.3, "largest_longitudinal_d_pC_per_N": 46.4, "largest_shear_d_pC_per_N": 37.4, "size_of_hydrostatic_d_pC_per_N": 39.2, "largest_longitudinal_g_mV_m_per_N": 465, "largest_thickness_coupling_k2_percent": 43.1, "largest_shear_thickness_coupling_k2_percent": 27.9, "largest_clamped_film_e31f_C_per_m2": 0.4, "largest_harvesting_figure_GPa": 1.6, "e_C_per_m2": {"e14": -0.14, "e16": -0.71, "e21": -0.8, "e22": -1.09, "e23": -0.89, "e25": -0.05, "e34": -0.82, "e36": 0.07}, "d_pC_per_N": {"d14": -4.5, "d16": -37.0, "d21": 1.2, "d22": -46.4, "d23": 5.9, "d25": -2.4, "d34": -27.0, "d36": 3.8}, "elastic_constants_GPa": {"C11": 100, "C12": 24.9, "C13": 39.5, "C22": 28.4, "C23": 33.1, "C33": 100, "C44": 30.4, "C55": 30.7, "C66": 19.3, "C15": 1.3, "C25": -0.6, "C35": 0.0, "C46": 0.2}}, "structure": {"cell": {"a": 5.505, "b": 5.097, "c": 9.442, "beta": 90.24}, "sites": [["Co", "2a", 0.2333, 0, 0.246], ["I", "2a", 0.2613, 0.4339, 0.5677], ["I", "2a", 0.2678, 0.9118, 0.9009], ["O", "2a", 0.0164, 0.7681, 0.376], ["O", "2a", 0.088, 0.7144, 0.7772], ["O", "2a", 0.1489, 0.7866, 0.0678], ["O", "2a", 0.3384, 0.2192, 0.4198], ["O", "2a", 0.4491, 0.2245, 0.1047], ["O", "2a", 0.4663, 0.2817, 0.6964]], "relaxed_in": "r²SCAN", "starting_structure": "a calculated one from the Materials Project"}, "ground_state": {"method": "r²SCAN", "program": "dft", "energy_above_hull_meV_per_atom": 17, "magnetic_order": "ferromagnetic"}, "notes_on_the_results": {"notes": ["The longitudinal e is largest in size along (x, y, z) = (0.22, 0.76, 0.61), at −1.30 C/m². Of that, −0.01 comes from the electrons with the atoms held, and −1.29 from the atoms' shifts.", "A plate's most nearly longitudinal thickness vibration has a coupling k² of up to 43.1%, with the plate's normal along b. Along it, the static permittivity with the cell held is 6.3, and the stiffness against stretching is 28 GPa. A shear thickness vibration's k² is up to 27.9%, with the normal along (x, y, z) = (0.96, 0.00, 0.28). Its motion is along (x, y, z) = (0.00, 1.00, 0.00), with an e of 0.74 C/m² in size and a stiffness at zero field of 20.2 GPa. The static permittivity along that normal is 7.9.", "In a film that its substrate holds in the plane, the transverse coefficient e₃₁,f, which is the charge on its faces for a stretch in the plane, is up to 0.40 C/m² in size, with the film's normal along b. With that normal, e₃₁,f is +0.40 C/m² for a stretch along (x, y, z) = (−0.27, 0.00, 0.96), against +0.14 for one across that. Of the +0.40, −0.14 comes from the electrons with the atoms held, and +0.54 from the atoms' shifts. The harvesting figure e₃₁,f²/ε is up to 1.6 GPa, with the normal along b, where the film's relative permittivity is 11.0.", "In size, the largest longitudinal d is 46.4 pC/N, along b. The largest voltage coefficient g of a plate with electrodes on its faces, which is d over the free crystal's permittivity, both along its normal, is 465 mV m/N, along b. The largest shear coefficient of any cut is 37.4 pC/N in size, with the field along (x, y, z) = (−0.31, 0.68, 0.66), and the shear in a plane that contains the field. The hydrostatic coefficient, which is the polarisation that an equal pressure on all sides gives, is 39.2 pC/N in size. For a field along the polar axis, in whichever sense gives the larger result, the least of the three principal strain coefficients is −6.2 pC/N.", "For comparison, the crystal was relaxed again and calculated wholly in PBEsol, with a U of 3.32 eV on Co. Its volume there is 3.5% smaller. Its gap on the k-mesh is then 2.43 eV. That gives a largest longitudinal e of 1.61 C/m² and d of 51.3 pC/N. That relaxation, and any run in PBEsol with phonons or Berry phases, count in this record's times, but not in its values.", "The remaining notes are on the crystal's structure and ground state.", "Without a U, the gap in r²SCAN of a compound with moments on an open d shell can be several times too narrow."]}, "run_times": {"this_property": ["r²SCAN finite-difference Γ-point phonons with their ground state (18 atoms, 60 k-points, spin-polarised): 11 min on 16 vCPUs (AMD EPYC).", "r²SCAN single point with Berry-phase polarisation, 64 runs (18 atoms, spin-polarised): from 30 s (108 k-points) to 84 s (168 k-points) on 16 vCPUs, summing to 52 min.", "HSE06 single point (18 atoms, 18 k-points, spin-polarised): 67 s on 16 vCPUs (AMD EPYC).", "HSE06 DFPT permittivity and Born charges with their ground state (18 atoms, 18 k-points, further k-points of its own for the field's response, spin-polarised): 3.5 min on 32 vCPUs (AMD EPYC).", "PBEsol+U single point, 4 runs (18 atoms, spin-polarised): from 14 s (24 k-points, light settings) to 33 s (36 k-points) on 4 vCPUs (AMD EPYC), summing to 85 s.", "PBEsol+U single point (18 atoms, 150 k-points, spin-polarised): 22 s on 16 vCPUs (AMD EPYC).", "PBEsol+U search for the lowest filling of the orbitals, 2 runs (18 atoms, 12 k-points, spin-polarised, light settings): 16 s to 3.0 min each on 4 vCPUs (AMD EPYC).", "PBEsol+U relaxation (18 atoms, 36 k-points, spin-polarised, 8 steps): 30 s on 16 vCPUs (AMD EPYC).", "PBEsol+U single point with band energies, 3 runs (18 atoms, 150 k-points, spin-polarised): from 23 s (bands at 9 k-points) to 36 s (bands at 93 k-points) on 16 vCPUs (AMD EPYC), summing to 90 s.", "PBEsol+U DFPT Γ-point phonons, permittivity and Born charges with their ground state (18 atoms, 60 k-points, 144-point k-mesh for the field's response in a reduced basis, spin-polarised): 29 min on 16 vCPUs (AMD EPYC).", "PBEsol+U single point with Berry-phase polarisation, 5 runs (18 atoms, 75 k-points, spin-polarised): 50 to 57 s each on 4 vCPUs (AMD EPYC), summing to 4.4 min.", "PBEsol+U single point with Berry-phase polarisation, 4 runs (18 atoms, 75 k-points, spin-polarised): 21 to 32 s each on 16 vCPUs, summing to 96 s.", "Together these used 29 vCPU-hours."]}}